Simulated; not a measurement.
{"step": "Si–H + H′₂ → Si–H′ + HH′", "site": "a dangling bond on Si, backed by three Si", "place": "0.5 Å into the Si from interface 2, the lower (001) face of Si under Al₂O₃", "stack": "Al₂O₃ on Si(001)", "series": ["a molecule that takes the H off one passivated site (at H126, a dangling bond on Si, backed by three Si) in a stack of Al₂O₃ on Si(001), by the molecule", "the step X–H + H′₂ → X–H′ + HH′ (X is the site's own atom), at the dangling bonds in a stack of Al₂O₃ on Si(001)"], "model": "The clean cell has 255 atoms and is 10.9 × 10.9 Å in the plane. It repeats 17 Å of Si and 15 Å of amorphous Al₂O₃, with no vacuum. The cell is a periodic stack of 17 Å of Si(001), at its own r²SCAN lattice in the plane, and 15 Å of amorphous Al₂O₃, of about 3.2 g/cm³. The channel's two faces have 24 Si–O and 4 Si–H bonds, and 2 Si–Si between their own atoms. The film has just enough oxygen to close every shell. The learned potentials NEP89 and PET-MAD melted the film and cooled it over about 110 ps, with restraints that kept the faces' chosen bonds, the layers and a small dipole, and kept it from crystallising. It was chosen from several such quenches for a clean gap and a weak field in the channel, in r²SCAN. r²SCAN made and undid 12 defects in it, to let it settle, and relaxed its atoms and its period. A real interface has many local structures, and this is only one model. The disorder of so small a cell leaves a built-in field of about 0.7 V/nm in the film, in HSE06, which shifts its levels with depth.", "method": "Plane-wave PAW DFT in our DFT code, with waves that fade out about a cutoff of 510 eV and end at 561, the one k-point (¼, ¼, ¼) and 0.01 eV of Gaussian smearing. A model of springs sketched routes for this step, with its possible partners and the sides from which they meet. A learned potential followed those, and proposed 4 routes. The meta-GGA r²SCAN took a single point at each one's top, and relaxed the ends of each, with all atoms free in a fixed lattice. It ran a climbing-image nudged elastic band of five inner images on 4 of them, and the one with about the lowest top is given, with a preference for the named bonds and for low ends. The screened hybrid HSE06 then relaxed that route's ends and band again. The values in the double range-separated hybrid HISS are single points on HSE06's structures. The values in r²SCAN+rVV10 and the GGA RPBE are single points on r²SCAN's structures. The periodic images of each stage's fitted dipole are removed by this study's own model of layered dielectrics. Every functional's start, top and end were solved with a search for lower electronic states. This is one step at one site of one model, and another mechanism can be lower. The energies have no vibrations, tunnelling or temperature.", "known_errors": "Against 10 measured activation energies of H₂'s reaction with dangling bonds and of the H's loss, with zero-point terms, HSE06 was 0.35 eV off on average (16% of their size). That missed our marks, but beat predicting no change between like cases. The others' mean misses were: HISS 0.36 eV (17%), r²SCAN 0.39 eV (18%). At the Si and Ge of a channel, its barriers counted from H₂ in the gas were on average 0.33 eV too low (21%), and its energies to free an H atom 0.48 eV too high (18%). Some of the measured barriers count from H₂ dissolved in the oxide, which could move that first error by 0.1 eV (6%) either way. Those are all in Si, SiGe, SiC or SiO₂, and no other material's, passivant's or step's energy was checked. In 162 cases drawn at random, a wider search from another seed found a top over 0.1 eV lower in r²SCAN for 11, by up to 1.05 eV (65% of its barrier). In 124 cases, VASP's r²SCAN barrier on the same structures differed by 0.01 eV on average (0.9%).", "conventions": "The reaction energy is the end's less the start's. Each is this route's own local minimum, with the reactants or the products side by side, and their lowest form can lie well under it. Atoms keep their numbers in the clean stack, but for added ones and the site's own H, which follow those, and z runs across the layers. Each near atom is given in one periodic image, so a bond may cross the cell's edge. An IAO charge is an atom's charge in our DFT code's intrinsic atomic orbitals.", "bonds_in_HSE06": {"broken": ["Si8–H256", "H257–H258"], "formed": ["Si8–H257", "H256–H258"]}, "barrier_eV": {"HSE06": 2.59, "HISS": 2.79, "r²SCAN": 2.57, "r²SCAN+rVV10": 2.57, "RPBE": 2.42}, "reverse_barrier_eV": {"HSE06": 2.51, "HISS": 2.7, "r²SCAN": 2.47, "r²SCAN+rVV10": 2.46, "RPBE": 2.34}, "reaction_energy_eV": {"HSE06": 0.08, "HISS": 0.09, "r²SCAN": 0.1, "r²SCAN+rVV10": 0.11, "RPBE": 0.08}, "eV over the neutral passivated site alone and H₂ in the gas": {"start": {"HSE06": 0.16, "HISS": 0.12, "r²SCAN": 0.08, "r²SCAN+rVV10": -0.04, "RPBE": 0.41}, "top": {"HSE06": 2.75, "HISS": 2.91, "r²SCAN": 2.65, "r²SCAN+rVV10": 2.54, "RPBE": 2.83}, "end": {"HSE06": 0.25, "HISS": 0.21, "r²SCAN": 0.18, "r²SCAN+rVV10": 0.07, "RPBE": 0.49}}, "agreement_of_the_functionals": {"spread_of_the_barrier": "0.37 eV, or 14% of HSE06's barrier", "all_give_the_reaction_energy_one_sign": true}, "paths": {"HSE06": {"distance_along_it_angstrom": [0.0, 1.12, 2.3, 3.56, 4.63, 5.67, 6.61], "uncorrected_energy_eV": [0.0, 0.12, 0.56, 2.59, 0.67, 0.14, 0.08], "lengths_angstrom": {"Si8–H256": [1.49, 1.49, 1.49, 1.73, 2.54, 3.08, 3.2], "Si8–H257": [3.21, 3.25, 2.66, 1.73, 1.5, 1.49, 1.49], "H256–H258": [2.43, 1.93, 1.79, 1.07, 0.74, 0.74, 0.74], "H257–H258": [0.74, 0.74, 0.74, 1.05, 1.74, 1.87, 2.06]}}, "r²SCAN": {"distance_along_it_angstrom": [0.0, 1.07, 2.99, 4.24, 5.18, 6.43, 7.38], "uncorrected_energy_eV": [0.0, 0.0, 0.59, 2.57, 0.85, 0.15, 0.1], "lengths_angstrom": {"Si8–H256": [1.49, 1.49, 1.5, 1.74, 2.48, 3.13, 3.21], "Si8–H257": [3.26, 3.09, 2.67, 1.73, 1.51, 1.49, 1.49], "H256–H258": [2.48, 2.72, 1.81, 1.07, 0.75, 0.74, 0.74], "H257–H258": [0.74, 0.74, 0.74, 1.05, 1.69, 1.88, 2.1]}}}, "hydrogen's_vibrations_in_r²SCAN": {"moving_atoms_with_all_others_held": ["H256", "H257", "H258"], "harmonic_modes_per_cm": {"start": [242, 277, 304, 352, 481, 585, 648, 2114, 4394], "top": ["1648i", 259, 404, 566, 1025, 1162, 1405, 1858, 1930], "end": [244, 265, 341, 429, 488, 574, 704, 2118, 4378]}, "zero_point_energy_to_add_eV": {"barrier": {"H": -0.049, "D": -0.035}, "reverse_barrier": {"H": -0.058, "D": -0.041}, "reaction_energy": {"H": 0.009, "D": 0.006}}}, "rates": {"about": "Estimates as (kT/h) exp(−barrier/kT), with any zero-point term above, and with no entropy or tunnelling. They are for atoms that already lie as at that end, so the supply of a reactant isn't in them. A barrier under 0.15 eV has none, nor has a path with no top between its ends, or an end that is held or that lies over a dip. The isotope ratio is from the harmonic partition functions of the modes above. An error of 0.1 eV is a factor of 18 at 125 °C, and of 6 at 400 °C.", "forward at 125 °C": {"log10_per_second": {"HSE06": -19.2, "HISS": -21.8, "r²SCAN": -19.0, "r²SCAN+rVV10": -19.0, "RPBE": -17.1}, "spread_in_decades": 4.7, "rate_over_that_with_D_for_every_moving_H": 2.7}, "forward at 400 °C": {"log10_per_second": {"HSE06": -5.9, "HISS": -7.4, "r²SCAN": -5.7, "r²SCAN+rVV10": -5.7, "RPBE": -4.6}, "spread_in_decades": 2.8, "rate_over_that_with_D_for_every_moving_H": 2.3}, "reverse at 125 °C": {"log10_per_second": {"HSE06": -18.1, "HISS": -20.5, "r²SCAN": -17.6, "r²SCAN+rVV10": -17.5, "RPBE": -16.0}, "spread_in_decades": 4.5, "rate_over_that_with_D_for_every_moving_H": 2.8}, "reverse at 400 °C": {"log10_per_second": {"HSE06": -5.2, "HISS": -6.6, "r²SCAN": -4.9, "r²SCAN+rVV10": -4.8, "RPBE": -3.9}, "spread_in_decades": 2.7, "rate_over_that_with_D_for_every_moving_H": 2.3}}, "electrons_in_HSE06": {"gap of Si, eV": 1.13, "start": {"iao_charges": {"H256": -0.08, "H257": 0.02, "H258": 0.0, "Si8": 0.07}}, "top": {"iao_charges": {"H256": -0.16, "H257": -0.15, "H258": 0.15, "Si8": 0.28}}, "end": {"iao_charges": {"H256": 0.04, "H257": -0.08, "H258": -0.01, "Si8": 0.06}}}, "ends_in_HSE06": {"start": [{"atom": "H256", "bonds_angstrom": {"Si8": 1.49}}, {"atom": "H257", "bonds_angstrom": {"H258": 0.744}}, {"atom": "H258", "bonds_angstrom": {"H257": 0.744}}, {"atom": "Si8", "bonds_angstrom": {"H256": 1.49, "Si15": 2.339, "Si16": 2.348, "Si5": 2.407}, "bond_angles_degrees": [106.1, 107.1, 109.4, 110.7, 111.1, 112.3]}], "end": [{"atom": "H256", "bonds_angstrom": {"H258": 0.744}}, {"atom": "H257", "bonds_angstrom": {"Si8": 1.49}}, {"atom": "H258", "bonds_angstrom": {"H256": 0.744}}, {"atom": "Si8", "bonds_angstrom": {"H257": 1.49, "Si16": 2.332, "Si15": 2.35, "Si5": 2.412}, "bond_angles_degrees": [105.3, 108.0, 108.1, 110.5, 111.3, 113.6]}]}, "near_atoms_in_HSE06_angstrom": {"start": {"H258": [1.08, 1.75, -0.52], "H257": [0.49, 2.2, -0.58], "H256": [0.3, -0.38, 0.37], "Si8": [-0.12, 0.06, 1.74], "O123": [-2.17, 1.9, -0.02], "Si5": [-1.84, 1.73, 1.55], "O246": [-0.64, -0.71, -3.2], "O215": [-0.86, 1.88, -2.68], "O184": [1.55, -2.1, -2.33], "Al160": [-2.44, 1.74, -1.74], "Si16": [1.65, 1.02, 2.94], "Si15": [-1.06, -1.72, 2.93], "Al218": [0.33, 0.76, -3.52], "Al136": [-0.27, -2.41, -2.7], "O223": [2.05, 0.73, -2.94], "O203": [3.52, -0.35, -0.99], "O121": [2.4, -2.99, 0.32], "O135": [-3.2, 0.41, -2.47], "O222": [0.08, -3.77, -1.57], "O119": [3.44, 2.37, 0.2], "O125": [-2.37, -3.43, 0.18], "Si7": [-2.74, -2.77, 1.6], "O195": [-2.22, -2.46, -2.6], "Si1": [2.87, 2.67, 1.75], "O118": [-3.82, -1.61, 1.19], "O117": [1.93, 3.92, 1.05], "Al140": [-2.69, -0.89, -3.44], "Al163": [4.41, 0.97, -0.48], "Al229": [-2.87, -3.6, -1.44], "Si23": [-2.32, -0.41, 4.45], "Al182": [2.99, 3.99, -0.68], "O207": [2.74, 3.42, -2.53], "Si6": [0.54, 4.79, 1.61], "O124": [-0.33, 5.05, 0.3], "O185": [0.08, 4.53, -2.68]}, "top, those over 0.1 Å from the start": {"H258": [0.0, 0.0, 0.0], "H257": [0.65, 0.78, 0.26], "H256": [-0.78, -0.69, 0.23], "Si8": [-0.17, 0.12, 1.64]}, "end, those over 0.1 Å from the start": {"H258": [-1.34, -0.9, -0.34], "H257": [0.46, -0.25, 0.41], "H256": [-2.02, -0.78, -0.62]}}, "other_routes_in_r²SCAN": ["Its top lies 0.01 eV over the given one's.", "Its top lies 0.00 eV over the given one's.", "Its top lies 0.03 eV over the given one's."], "run_times": ["r²SCAN relaxation in our DFT code (255 atoms): 63 s on 16 vCPUs (AMD EPYC).", "r²SCAN single point with a search for lower states in our DFT code (255 atoms): 123 s on 16 vCPUs (AMD EPYC).", "sketches of the reaction's routes from a model of springs: 5 s on 2 vCPUs (AMD EPYC).", "searches for saddles and their ends with a learned potential, and not DFT (257 atoms): 42 s on one shared H100.", "r²SCAN single point in our DFT code, 4 runs (257 atoms): 31 to 101 s each on 16 vCPUs (AMD EPYC, Intel Xeon).", "r²SCAN relaxation of a reaction's end in our DFT code, 8 runs (257 atoms): 62 to 191 s each on 16 vCPUs (AMD EPYC, AMD EPYC 9755, Intel Xeon, Intel Xeon 6975P-C, Intel Xeon Platinum 8488C).", "r²SCAN elastic band in our DFT code, 4 runs (257 atoms): 756 to 2,427 s each on 16 vCPUs (AMD EPYC, Intel Xeon).", "r²SCAN single point with a search for lower states in our DFT code, 3 runs (257 atoms): 11 to 12 s each on one H100.", "HSE06 relaxation in our DFT code (255 atoms): 289 s on 16 vCPUs (AMD EPYC).", "HSE06 single point with a search for lower states in our DFT code (255 atoms): 433 s on 32 vCPUs (AMD EPYC).", "HSE06 relaxation of a reaction's end in our DFT code, 2 runs (257 atoms): 14 to 17 s each on one H100.", "HSE06 elastic band in our DFT code (257 atoms): 109 s on one H100.", "HSE06 single point with a search for lower states in our DFT code, 3 runs (257 atoms): 32 to 33 s each on one H100.", "HISS single point with a search for lower states in our DFT code, 3 runs (257 atoms): 47 to 52 s each on one H100.", "HISS single point with a search for lower states in our DFT code (255 atoms): 512 s on 32 vCPUs (AMD EPYC).", "RPBE single point with a search for lower states in our DFT code, 3 runs (257 atoms): 10 to 14 s each on one H100.", "RPBE single point with a search for lower states in our DFT code (255 atoms): 220 s on 16 vCPUs (Intel Xeon).", "r²SCAN+rVV10 single point with a search for lower states in our DFT code, 3 runs (257 atoms): 11 s each on one H100.", "r²SCAN+rVV10 single point with a search for lower states in our DFT code (255 atoms): 202 s on 16 vCPUs (Intel Xeon).", "r²SCAN displacements of hydrogen in our DFT code, 3 runs (257 atoms): 598 to 696 s each on 16 vCPUs (AMD EPYC 9755, Intel Xeon 6975P-C)."]}